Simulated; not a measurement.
{"formula": "V2Pd6Au", "space_group": "Fmmm", "property": "altermagnetism and spin splitting", "method": {"name": "r²SCAN", "program": "dft", "known_error": "Its classing of a given order agreed with a second analysis for all 137 antiferromagnets in our tests, so it is as sure as the calculated order and structure."}, "notes": ["In the calculated order, spins are opposed in all of the V–V pairs at 2.83 Å and in none at 3.92 Å. The real crystal's pattern can be another.", "The values leave out spin–orbit coupling.", "The remaining notes are on the crystal's structure and ground state.", "r²SCAN can give a metal moments that are too large, or that the real one lacks, and can choose the wrong order."], "values": {"is_altermagnet": false, "largest_spin_moment_within_a_sphere_μB": 1.72}, "structure": {"cell": {"a": 3.966, "b": 11.474, "c": 11.873}, "sites": [["V", "8i", 0, 0, 0.3348], ["Pd", "8h", 0, 0.3339, 0], ["Pd", "16m", 0, 0.16, 0.1706], ["Au", "4a", 0, 0, 0]], "relaxed_in": "r²SCAN", "starting_structure": "a calculated one from the Alexandria database"}, "ground_state": {"method": "r²SCAN", "program": "dft", "energy_above_hull_meV_per_atom": 16, "magnetic_order": "antiferromagnetic"}, "notes_on_the_results": {"notes": ["It isn't an altermagnet, since a translation takes one spin's atoms to the other's, which makes the two spins' bands the same at every k-point. None of the orders that were searched is one."]}}